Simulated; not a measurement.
{"fragment": "Mo(N(CH3)2)3(NH2)", "formula": "MoC6H20N4", "face": "β-Mo₂N(001)", "about": "Part of a network of reactions for the thermal atomic layer deposition of Mo2N on itself. The slab was cut from the crystal at rev-vdW-DF2's lattice (a = 4.244, c = 7.987 Å), and is 10.3 Å thick, with its lowest 67% of atoms held and Mo and N outermost. In rev-vdW-DF2 it had the lowest surface energy of 12 endings with the film's own formula, of 8 low-index faces that aren't polar, each in its smallest cell. In rev-vdW-DF2's tests of this slab with Cl, CO and an adatom, a finer k-mesh than the energies' moved an energy of adsorption by up to 0.03 eV (1.3%), a wider cell (where the site was the same) by 0.01 eV (0.4%), and more held layers by 0.01 eV (0.6%), where the percentages are of those energies' mean size. In rev-vdW-DF2 3.5% of the bulk crystal's phonon modes are imaginary, down to 125i cm⁻¹, so it may distort, though this slab didn't. By that functional's static energies this ending would take up more N wherever the film is stable, so a lone fragment here binds to a face that would probably be partly covered. Vibrations are taken on a rigid slab, so by the reduced mass the stretch of a bond to one of its N, other than H's, can be a quarter or more too low. The film is taken to be this form of the crystal, though it may grow in another, or be amorphous.", "method": "Plane-wave PAW DFT. rev-vdW-DF2 made the structures and vibrations, from starts that learned potentials proposed, and r²SCAN+rVV10, optB88-vdW and RPBE are single points on those structures. optB88-vdW is close kin to rev-vdW-DF2, so their agreement shows little, and RPBE has no dispersion, so it binds large fragments too weakly. A star marks what is adsorbed. Each fragment is alone in its cell on a clean face, where a film that grows is crowded and rough. Energies are electronic, with no zero-point energy unless they say so. The slab is Mo108N54, with its lowest 108 atoms held, in a cell of 1.62 nm² by 30 Å, with a dipole correction. Its k-mesh is 2×2 shifted for structures and 2×2 shifted for energies, which are extrapolated from a Gaussian smearing of 0.2 eV. Each energy had a search for lower electronic states. rev-vdW-DF2's also tested for a magnet, and the other methods have spin only where it found one. Free molecules and solids were relaxed in rev-vdW-DF2 too, in cells and meshes of their own, and each method has one cutoff for them and the slab. Atoms count as bonded within 1.22 times the sum of their covalent radii plus 0.1 Å, and hollows of different stacking aren't told apart. Wavenumbers are with the slab held still, so by the reduced mass the stretch of a bond to one of its atoms is too low, by up to about half where that atom is much the lighter.", "search": "The learned potential PET-MAD relaxed 112 starts, which were made by docking it at random sites. It then tried 96 changes to the lowest. Another learned potential relaxed 144 more starts. DFT relaxed 4 of the proposed structures.", "known_errors": ["Against 9 binding energies of H, O and small molecules on Ru, Rh and Ir, derived from measurements, the mean absolute error was 0.33 eV (29% of the mean size) in rev-vdW-DF2, 0.49 (43%) in r²SCAN+rVV10, 0.33 (29%) in optB88-vdW and 0.29 (25%) in RPBE. In rev-vdW-DF2, all of them were too strong. RPBE's error is mostly that of NH₃ and two alkanes, which it binds too weakly or not at all. In rev-vdW-DF2, 7 differences between them of over 0.2 eV (0.61 on average) were 25% off, and 100% had the right sign. So rev-vdW-DF2 missed our pass mark (0.2 eV and 25%, with differences under 50% off and 85% right in sign). Trends between faces are barely tested. No measured case had a halogen, a precursor or a large ligand, or was on Mo or a compound.", "In all 26 whole reactions that were checked against tabulated enthalpies (of metal halides, carbonyls and RuO₄), all four methods put the way from the gaseous precursor to the film too far uphill, by a mean 1.6 to 1.9 eV a molecule (47% to 57% of the mean size). Their spread doesn't show this error, and how it's shared among the steps is unknown.", "A random 75 early fragments were searched again, about three times as hard and from another seed. In rev-vdW-DF2 that found a state over 0.1 eV lower (3% of a mean formation energy) in 6 of them, by at most 0.8 eV. The larger ones among them had had about 50 to 65 starts on PET-MAD, where later ones have 112."], "first_starts_that_became_something_else_on_PET-MAD": {"Mo(N(CH3)2)2(NH2)* + N(CH3)2*": 8, "Mo(N(CH3)2)3* + NH2*": 7}, "formation_energy_eV": {"reaction": "Mo(solid) + 6 CH4(g) + 4 NH3(g) → Mo(N(CH3)2)3(NH2)* + 8 H2(g)", "rev-vdW-DF2": 2.16, "r²SCAN+rVV10": 2.55, "optB88-vdW": 1.78, "RPBE": 6.68, "range": "4.90 eV, 149% of their mean size (0.77 eV without RPBE)", "signs": "agree"}, "in_rev-vdW-DF2": {"bonded": "Mo to 4 Mo; N to 1 Mo (×3)", "bonds_to_the_slab_Å": {"Mo1–Mo(s)": [2.76, 2.87, 2.88, 3.12], "N6–Mo(s)": [2.17], "N15–Mo(s)": [2.17], "N29–Mo(s)": [2.13]}, "own_bonds_Å": {"Mo1–N6": 2.23, "C2–N6": 1.48, "N6–C7": 1.47, "Mo1–N15": 2.23, "C11–N15": 1.47, "N15–C16": 1.48, "Mo1–C20": 2.65, "Mo1–N24": 1.96, "C20–N24": 1.46, "N24–C25": 1.44, "Mo1–N29": 2.16}, "bader_charge_e": -0.65, "bader_charges_e": {"Mo1": 1.25, "C2": 0.3, "N6": -1.08, "C7": 0.3, "C11": 0.3, "N15": -1.08, "C16": 0.3, "C20": 0.3, "N24": -1.03, "C25": 0.33, "N29": -1.18}, "work_function_eV": {"clean": 4.16, "with_it": 3.16}, "d_band_centre_of_the_bonded_atoms_when_clean_eV": -0.31, "largest_move_of_a_slab_atom_Å": 0.17, "wavenumbers_cm-1": "58 67 87 89 102 132 134 148 164 168 178 202 218 218 235 267 283 283 295 296 311 322 327 345 366 380 413 460 461 466 507 511 514 578 668 720 875 898 903 998 999 1026 1030 1061 1061 1085 1086 1094 1114 1117 1144 1182 1183 1222 1362 1363 1376 1380 1388 1391 1396 1416 1417 1419 1420 1427 1429 1436 1437 1445 1455 1465 1518 2815 2816 2817 2845 2854 2857 2883 2893 2893 2895 2898 2903 2923 2957 3022 3023 3066 3066 3363 3429", "poses_and_their_eV_above_it_on_the_structures_mesh": [["Mo to 4 Mo; N to 1 Mo (×3)", 0.0], ["Mo to 4 Mo; N to 1 Mo (×3)", 0.18]], "structure_Å": "Mo1 0.00 0.00 1.86; C2 1.00 2.88 2.62; H3 1.93 2.43 2.26; H4 1.00 3.96 2.35; H5 0.97 2.83 3.72; N6 -0.18 2.22 2.03; C7 -1.34 2.85 2.68; H8 -2.29 2.56 2.23; H9 -1.26 3.95 2.58; H10 -1.36 2.62 3.77; C11 -1.32 -2.86 2.69; H12 -1.24 -3.96 2.59; H13 -2.28 -2.58 2.23; H14 -1.35 -2.62 3.77; N15 -0.17 -2.22 2.03; C16 1.02 -2.87 2.62; H17 1.02 -3.95 2.35; H18 1.94 -2.42 2.26; H19 0.99 -2.81 3.72; C20 0.84 0.01 4.37; H21 1.09 -0.89 4.97; H22 -0.26 0.00 4.23; H23 1.09 0.91 4.96; N24 1.53 0.01 3.08; C25 2.96 0.01 3.22; H26 3.31 0.91 3.77; H27 3.32 -0.88 3.78; H28 3.44 0.00 2.22; N29 -2.16 -0.01 1.85; H30 -2.60 -0.83 2.27; H31 -2.60 0.81 2.28; Mo(s) 1.78 0.00 -0.25; Mo(s) -2.27 0.00 -0.27; Mo(s) -0.18 2.05 -0.14; Mo(s) -0.18 -2.06 -0.14"}, "run_times": ["a search for a fragment's poses with the learned potential PET-MAD (193 atoms): 1,747 s on 16 vCPUs (Intel Xeon).", "relaxations with a learned potential, and not DFT (193 atoms): 41 s on one shared H100.", "rev-vdW-DF2 relaxation of a slab, 5 runs (162 to 193 atoms): 446 to 6,825 s each on 16 vCPUs (AMD EPYC, Intel Xeon).", "rev-vdW-DF2 single point on a slab, with a search for lower electronic states, 3 runs (162 to 193 atoms): 199 to 2,690 s each on 16 vCPUs (AMD EPYC, Intel Xeon).", "r²SCAN+rVV10 single point on a slab, with a search for lower electronic states, 2 runs (162 to 193 atoms): 519 to 664 s each on 16 vCPUs (Intel Xeon).", "optB88-vdW single point on a slab, with a search for lower electronic states, 2 runs (162 to 193 atoms): 121 to 137 s each on 16 vCPUs (AMD EPYC).", "RPBE single point on a slab, with a search for lower electronic states, 2 runs (162 to 193 atoms): 101 to 110 s each on 16 vCPUs (Intel Xeon).", "rev-vdW-DF2 force constants of an adsorbate by finite differences in the DFT code, 6 runs (193 atoms): 1,809 to 6,656 s each on 16 vCPUs (AMD EPYC, Intel Xeon)."]}